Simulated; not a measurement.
{"formula": "(H3O)(HF)3F", "space_group": "P-1", "property": "lattice thermal conductivity", "of": {"temperature_K": 600}, "method": {"name": "the phonons' Boltzmann equation by relaxation times, with three-phonon and isotope scattering, and wave-like tunnelling between branches, on forces from r²SCAN+rVV10", "program": "The DFT code and phono3py 4.13, with our own scripts for the force constants", "known_error": "In our tests near 300 K, some in PBEsol, crystals that were too anharmonic for this method or had imaginary modes came out at 0.3 to 4 times the measured value."}, "notes": ["The crystal is taken as perfectly ordered, and any mixing of its elements on one kind of site, as in a solid solution, would usually lower the conductivity, and greatly if their masses differ widely.", "Hydrogen's zero-point motion is large, and its effect on the force constants is left out. An element's sites are numbered in the order in which the structure lists them.", "Wavevectors q are in the reciprocal axes of the conventional cell.", "The remaining notes are on the crystal's structure and ground state.", "In a crystal of molecules, the gap in r²SCAN+rVV10 was typically 35 to 45% narrower than by G₀W₀ in our tests."], "caution": "Some of these results are doubtful; see the notes after them.", "values": {"conductivity_W_per_m_K": null}, "structure": {"cell": {"a": 5.374, "b": 6.049, "c": 6.731, "alpha": 101.04, "beta": 114.83, "gamma": 106.97}, "sites": [["O", "2i", 0.1044, 0.1596, 0.3952], ["H", "2i", 0.0737, 0.2713, 0.503], ["H", "2i", 0.0994, 0.9739, 0.74], ["H", "2i", 0.1044, 0.6794, 0.2479], ["H", "2i", 0.2246, 0.2583, 0.3363], ["H", "2i", 0.3774, 0.8117, 0.104], ["H", "2i", 0.4138, 0.3113, 0.1152], ["F", "2i", 0.03, 0.5964, 0.3351], ["F", "2i", 0.1966, 0.8152, 0.1173], ["F", "2i", 0.3849, 0.1792, 0.9118], ["F", "2i", 0.4288, 0.4046, 0.2618]], "relaxed_in": "r²SCAN+rVV10", "starting_structure": "a calculated one from the Materials Project"}, "ground_state": {"method": "r²SCAN+rVV10", "program": "dft", "energy_above_hull_meV_per_atom": 0, "magnetic_order": "none"}, "notes_on_the_results": {"notes": ["The conductivity isn't settled, since the fitted force constants give imaginary phonons, among them one of 6i cm⁻¹ at q = (0, 1/2, 1/2) (in the Brillouin zone of P-1), with 88% of its kinetic energy on F (33% on F1 and 22% on F4), which may be the fit's error or a real instability.", "With the imaginary modes simply left out, phono3py gives 1.5 W/(m K) at 600 K, as a mean over directions, with principal values from 0.65 to 2.5. That is by relaxation times and tunnelling, and without four-phonon scattering. It may be far off, and counts as no value. In our test in DFT, five real crystals with modes of up to 110i cm⁻¹ came out at 0.3 to 1.9 times their measured conductivities.", "In its harmonic spectrum, by frozen waves, a mode at Γ or on the zone's boundary is too soft, beside the calculation's noise, to be sure of its frequency or that it's real."]}, "run_times": {"this_property": ["Drawing of randomly displaced supercells: 5 s on 4 vCPUs (AMD EPYC).", "r²SCAN+rVV10 single point, 140 runs: from 4 s (66 atoms, 2×2×2 k-mesh) to 16 s (110 atoms, 6 k-points) on 16 vCPUs, summing to 19 min.", "r²SCAN+rVV10 single point, 6 runs (66 atoms, 4 k-points): 11 to 18 s each on 4 vCPUs (Intel Xeon), summing to 80 s.", "r²SCAN DFPT permittivity and Born charges with their ground state (22 atoms, 64 k-points, further k-points of its own for the field's response): 12 s on 16 vCPUs (Intel Xeon).", "phono3py, harmonic phonons, after a fit of force constants to given forces (22 atoms, 343 q-points): 17 min on 16 vCPUs (AMD EPYC).", "phono3py, phonon Boltzmann transport by relaxation times with three-phonon scattering, after a fit of force constants to given forces (22 atoms, 343 q-points): 17 min on 16 vCPUs (AMD EPYC).", "Together these used 14 vCPU-hours."]}}